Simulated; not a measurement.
{"formula": "Ag6GeO4(SeO4)", "space_group": "I4_1/amd", "property": "lattice thermal conductivity", "of": {"temperature_K": 600}, "method": {"name": "the phonons' Boltzmann equation with three-phonon, four-phonon and isotope scattering but none by electrons, and wave-like tunnelling between branches, on forces from r²SCAN", "program": "The DFT code, phono3py 4.13 and FourPhonon 1.3, with our own scripts for the force constants", "known_error": "In our tests near 300 K, some in PBEsol, crystals that were too anharmonic for this method or had imaginary modes came out at 0.3 to 4 times the measured value."}, "notes": ["The crystal is taken as perfectly ordered, and any mixing of its elements on one kind of site, as in a solid solution, would usually lower the conductivity, and greatly if their masses differ widely.", "In r²SCAN the crystal has no gap, or one of under 0.1 eV. Heat that electrons carry, which is most of a good metal's, is left out, and so is their scattering of phonons. In our test, InAs, InSb and black phosphorus, whose calculated gaps are under 0.1 eV, came within 13% of their measured conductivities. Cu, TiC and θ-TaN came within 15% of the lattice's part in published calculations that have that scattering, but W was 4 times as high. Al was about 2 to 3.5 times as high as published even without it. TiN, HfN, TaC and NbC, which were checked for their high values, were 4 to 9 times as high as published lattice parts.", "An element's sites are numbered in the order in which the structure lists them.", "The supercells' electrons are smeared by 0.2 eV, which weakens any anomaly that comes from the Fermi surface.", "Wavevectors q are in the reciprocal axes of the conventional cell.", "The remaining notes are on the crystal's structure and ground state.", "r²SCAN puts Cu's and Ag's filled d levels too high, so such a compound's gap is typically 0.8 to 1.5 eV too narrow, and can close."], "caution": "Some of these results are doubtful; see the notes after them.", "structure": {"origin_choice": 2, "cell": {"a": 7.08, "c": 18.338}, "sites": [["Ag", "8e", 0, 0.25, 0.1104], ["Ag", "16f", 0.2047, 0, 0], ["Ge", "4a", 0, 0.75, 0.125], ["Se", "4b", 0, 0.25, 0.375], ["O", "16h", 0, 0.0455, 0.8201], ["O", "16h", 0, 0.0582, 0.4262]], "relaxed_in": "r²SCAN", "starting_structure": "a guess, made by putting other elements into another crystal's structure, and relaxing or resizing it with learned potentials"}, "values": {"conductivity_W_per_m_K": null}, "ground_state": {"method": "r²SCAN", "program": "dft", "energy_above_hull_meV_per_atom": 0, "magnetic_order": "none"}, "notes_on_the_results": {"notes": ["The conductivity isn't settled, since at 600 K the calculated widths of its phonons are on average 13.7% of their frequencies, and we trust this perturbation theory only up to 8%. Without four-phonon scattering, whose calculated rates are unsure once they are so high, the mean width would be 7.1%. The fitted force constants give no imaginary phonon.", "The solution itself came to 0.71 W/(m K), as a mean over directions. That and the figures below may be far off, and count as no values. In our tests, crystals that were too anharmonic mostly came out at 0.4 to 0.9 times their measured conductivities, but CuI at 4 times. The force constants were fitted to the forces in 46 randomly displaced supercells, without the long-range forces of Born charges, which need a gap.", "By direction, the solution came to 0.73 W/(m K) in the plane of a and b, and 0.68 along c.", "The heat capacity is 2.71 MJ/(m³ K). In displacements as large as classical thermal motion's, the cubic forces are 27% of the harmonic ones. The strongest bonds set that figure, which says little of a loosely held atom. Over all the modes, most of which carry little heat, the phonons' widths are on average 13.7% of their frequencies, and would be 7.1% without four-phonon scattering. Four-phonon collisions make 32% of the scattering of those that carry the heat.", "Half of the heat is carried by phonons below 36 cm⁻¹, and nine tenths below 231, in a spectrum that reaches 854 and whose widest gap runs from 449 to 687. Half is carried by free paths of over 2.9 nm, in modes that hold 1.1% of the heat capacity. Half is carried by phonons that are faster than 1.6 km/s, and half by those that live longer than 1.9 ps. These medians follow whichever modes still carry the heat, so more scattering can raise them.", "By frequency, in steps of 50 cm⁻¹ from zero, the shares of the heat are 66, 11, 9, 3, 3, 2, 2 and 3%, with 3% above 400. By branch, counted from the lowest at each wavevector, the first 6 carry 30, 24, 9, 3, 1 and 1%, and the other 90 together 32%.", "These are the 8 modes with the largest shares of the heat on this mesh of 150 wavevectors, each with its number of equivalent wavevectors, its frequency, speed and lifetime, and their joint share: branch 1 at q = (1/5, 0, 0), ×4, 18 cm⁻¹, 1.9 km/s, 9.2 ps, 6.6%; branch 1 at q = (1/5, 0, 1/3), ×8, 18 cm⁻¹, 1.7 km/s, 6.7 ps, 6.0%; branch 2 at q = (1/5, 0, 1/3), ×8, 22 cm⁻¹, 1.9 km/s, 4.3 ps, 4.7%; branch 2 at q = (1/5, 1/5, 1/3), ×8, 26 cm⁻¹, 1.8 km/s, 3.3 ps, 3.0%; branch 3 at q = (1/5, 0, 1/3), ×8, 42 cm⁻¹, 3.2 km/s, 0.88 ps, 2.9%; branch 3 at q = (1/5, 0, 0), ×4, 34 cm⁻¹, 3.4 km/s, 1.2 ps, 2.8%; branch 2 at q = (1/5, 0, 0), ×4, 19 cm⁻¹, 2.0 km/s, 3.5 ps, 2.7%; branch 1 at q = (1/5, 0, 2/3), ×8, 24 cm⁻¹, 1.5 km/s, 4.3 ps, 2.3%. The modes nearest Γ also stand for the longer waves that the mesh misses, so their shares, and those of the lowest frequencies, depend on the mesh. The four-phonon rates are sampled at random, so the lifetime and share of a mode that is scattered mostly that way can be far off.", "It would be 26% higher without four-phonon scattering, the same with one isotope of each element, and the same by relaxation times. Tunnelling between modes gives 64% of it, or 0.45 W/(m K), which is left out of the shares of the heat above. Our own correction for the longest sound waves, which phono3py's mesh samples poorly, gives 5% of the conductivity. In grains of 100 nm, whose walls scatter every phonon, it is 0.70 W/(m K), or 99% as much. That includes 0.45 W/(m K) of tunnelling, which was calculated again with the walls' scattering added to the modes' widths. Of the heat in those grains, tunnelling aside, half is carried below 39 cm⁻¹ and nine tenths below 239, and the lowest three branches carry 61%. With tunnelling, the conductivity within such a grain is 0.71 W/(m K) along a, 0.71 along b and 0.67 along c. Tunnelling isn't calculated again for the mean values without four-phonon scattering and with one isotope of each element, but is held at 0.45 W/(m K).", "By the fitted force constants, the lowest optical mode at Γ is 39 cm⁻¹, moving the atoms mostly perpendicular to c, with 89% of its kinetic energy on Ag (89% on Ag2) and 11% on O; and the lowest mode of the waves that double the cell, at the zone-boundary point q = (0, 0, 1), is 30 cm⁻¹, moving the atoms mostly perpendicular to c, with 69% of its kinetic energy on Ag (42% on Ag2 and 27% on Ag1) and 17% on O. Under 40 cm⁻¹ the fit can be off by tens of cm⁻¹, and can hide a weak instability. A mode can be low because its atoms are heavy, so these shares needn't show which atom is held most loosely.", "At 600 K its phonons are strongly damped. Heat then also shifts their frequencies, which is left out, and can change the value by a third or more.", "A separate calculation of its harmonic spectrum, by frozen waves, found no imaginary mode at its own wavevectors."]}, "run_times": {"this_property": ["Drawing of randomly displaced supercells: 2 s on 4 vCPUs (AMD EPYC).", "r²SCAN single point, 50 runs: from 59 s (96 atoms, 24 k-points) to 4.2 min (160 atoms, 18 k-points) on 16 vCPUs (AMD EPYC), summing to 1.8 h.", "phono3py and FourPhonon, phonon Boltzmann transport with three-phonon scattering and randomly sampled four-phonon processes, after a fit of force constants to given forces (32 atoms, 150 three-phonon q-points): 4.3 min on 16 vCPUs (AMD EPYC).", "Together these used 29 vCPU-hours."]}}